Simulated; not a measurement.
{"formula": "MnAl2TeO8", "space_group": "Cmmm", "property": "shifts of the vibrations at Γ with pressure", "method": {"name": "harmonic modes at Γ, from force constants by displacements in r²SCAN+U, in cells with 2% less and more volume, with the shape and atoms relaxed, in the same magnetic order", "program": "The DFT code, with our own scripts for the modes and their slopes", "known_error": "We haven't tested a magnet's slopes against measurement, but in 14 insulators without moments, half of 62 measured slopes, all under 10 cm⁻¹ per GPa, were met within 0.4."}, "notes": ["A Grüneisen parameter is −d ln ν/d ln V, and a slope is that times the frequency over the bulk modulus, both at zero pressure and 0 K.", "In our tests, two codes' Grüneisen parameters differed by up to 0.15 for lines above 170 cm⁻¹, and mostly by up to 0.4 for those from 90 to 150, and none under 90 was compared. For a line near 90 cm⁻¹ that pressure softens fast, they were −5.9 and −4.4.", "Polar modes are taken at their transverse frequencies.", "The magnetic order lowers the symmetry, and so splits some lines. Their means are given.", "The values leave out spin–orbit coupling.", "The remaining notes are on the crystal's structure and ground state.", "In our tests on oxides, the gap in r²SCAN with a U missed measured ones by 0.5 eV on average, and was about as often too wide as too narrow.", "r²SCAN+U can choose the wrong magnetic order, or give one to a crystal that really has none."], "structure": {"cell": {"a": 6.172, "b": 6.412, "c": 5.829}, "sites": [["Mn", "2a", 0, 0, 0], ["Al", "4l", 0, 0.5, 0.2395], ["Te", "2d", 0, 0, 0.5], ["O", "4g", 0.3037, 0, 0], ["O", "4h", 0.3097, 0, 0.5], ["O", "8n", 0, 0.1951, 0.2498]], "relaxed_in": "r²SCAN+U (U = 1.7 eV on Mn)", "starting_structure": "a calculated one from the Alexandria database"}, "values": {"highest_mode_slope_cm-1_per_GPa": 5.2, "highest_mode_gruneisen_parameter": 1.34, "least_gruneisen_parameter_of_modes_from_50_cm-1": -2.5, "modes": [{"frequency_cm-1": 164, "symmetry": "B1g", "allowed_in": "Raman", "gruneisen_parameter": -2.5, "slope_cm-1_per_GPa": -1.9, "kinetic_energy_and_motion": "O 100%"}, {"frequency_cm-1": 212, "symmetry": "B2u", "allowed_in": "infrared", "gruneisen_parameter": 0.31, "slope_cm-1_per_GPa": 0.3, "kinetic_energy_and_motion": "Te 48%, Mn 42%"}, {"frequency_cm-1": 257, "symmetry": "B1u", "allowed_in": "infrared", "gruneisen_parameter": 0.67, "slope_cm-1_per_GPa": 0.8, "kinetic_energy_and_motion": "Al 42%, Te 29%, O 21%"}, {"frequency_cm-1": 259, "symmetry": "B3u", "allowed_in": "infrared", "gruneisen_parameter": 0.58, "slope_cm-1_per_GPa": 0.7, "kinetic_energy_and_motion": "Te 46%, Mn 38%"}, {"frequency_cm-1": 293, "symmetry": "B3g", "allowed_in": "Raman", "gruneisen_parameter": 5.07, "slope_cm-1_per_GPa": 7.0, "kinetic_energy_and_motion": "Al 99%; stretches Al–O"}, {"frequency_cm-1": 315, "symmetry": "B2g", "allowed_in": "Raman", "gruneisen_parameter": 0.16, "slope_cm-1_per_GPa": 0.2, "kinetic_energy_and_motion": "O 54%, Al 46%"}, {"frequency_cm-1": 334, "symmetry": "B2u", "allowed_in": "infrared", "gruneisen_parameter": 1.86, "slope_cm-1_per_GPa": 2.9, "kinetic_energy_and_motion": "O 74%, Al 26%"}, {"frequency_cm-1": 336, "symmetry": "B2g", "allowed_in": "Raman", "gruneisen_parameter": 0.85, "slope_cm-1_per_GPa": 1.4, "kinetic_energy_and_motion": "O 59%, Al 41%"}, {"frequency_cm-1": 349, "symmetry": "B3u", "allowed_in": "infrared", "gruneisen_parameter": 0.33, "slope_cm-1_per_GPa": 0.6, "kinetic_energy_and_motion": "O 71%, Al 21%"}, {"frequency_cm-1": 351, "symmetry": "B1g", "allowed_in": "Raman", "gruneisen_parameter": 0.67, "slope_cm-1_per_GPa": 1.1, "kinetic_energy_and_motion": "O 100%"}, {"frequency_cm-1": 354, "symmetry": "Au", "allowed_in": "neither Raman nor infrared", "gruneisen_parameter": 0.47, "slope_cm-1_per_GPa": 0.8, "kinetic_energy_and_motion": "O 100%"}, {"frequency_cm-1": 362, "symmetry": "B2u", "allowed_in": "infrared", "gruneisen_parameter": 2.61, "slope_cm-1_per_GPa": 4.5, "kinetic_energy_and_motion": "O 55%, Al 45%"}, {"frequency_cm-1": 372, "symmetry": "B2u", "allowed_in": "infrared", "gruneisen_parameter": 1.39, "slope_cm-1_per_GPa": 2.4, "kinetic_energy_and_motion": "O 53%, Mn 27%"}, {"frequency_cm-1": 427, "symmetry": "B1u", "allowed_in": "infrared", "gruneisen_parameter": 0.82, "slope_cm-1_per_GPa": 1.7, "kinetic_energy_and_motion": "Mn 61%, Te 23%, O 15%"}, {"frequency_cm-1": 456, "symmetry": "B1g", "allowed_in": "Raman", "gruneisen_parameter": 0.82, "slope_cm-1_per_GPa": 1.8, "kinetic_energy_and_motion": "O 100%"}, {"frequency_cm-1": 480, "symmetry": "B2g", "allowed_in": "Raman", "gruneisen_parameter": 0.99, "slope_cm-1_per_GPa": 2.2, "kinetic_energy_and_motion": "O 96%; stretches Al–O"}, {"frequency_cm-1": 492, "symmetry": "B3u", "allowed_in": "infrared", "gruneisen_parameter": 1.67, "slope_cm-1_per_GPa": 3.9, "kinetic_energy_and_motion": "Mn 40%, Al 33%, O 19%; stretches Mn–O"}, {"frequency_cm-1": 503, "symmetry": "B1u", "allowed_in": "infrared", "gruneisen_parameter": 1.38, "slope_cm-1_per_GPa": 3.3, "kinetic_energy_and_motion": "O 74%, Al 17%; stretches Mn–O and Al–O"}, {"frequency_cm-1": 509, "symmetry": "Ag", "allowed_in": "Raman", "gruneisen_parameter": 0.98, "slope_cm-1_per_GPa": 2.4, "kinetic_energy_and_motion": "Al 77%, O 23%; stretches Al–O"}, {"frequency_cm-1": 531, "symmetry": "B3g", "allowed_in": "Raman", "gruneisen_parameter": 2.0, "slope_cm-1_per_GPa": 5.0, "kinetic_energy_and_motion": "O 99%; stretches Mn–O"}, {"frequency_cm-1": 560, "symmetry": "B3u", "allowed_in": "infrared", "gruneisen_parameter": 1.65, "slope_cm-1_per_GPa": 4.4, "kinetic_energy_and_motion": "O 70%, Al 25%; stretches Al–O and Mn–O"}, {"frequency_cm-1": 581, "symmetry": "B2u", "allowed_in": "infrared", "gruneisen_parameter": 1.2, "slope_cm-1_per_GPa": 3.3, "kinetic_energy_and_motion": "O 90%; stretches Mn–O"}, {"frequency_cm-1": 600, "symmetry": "B2g", "allowed_in": "Raman", "gruneisen_parameter": 0.94, "slope_cm-1_per_GPa": 2.6, "kinetic_energy_and_motion": "O 91%; stretches Al–O"}, {"frequency_cm-1": 606, "symmetry": "B1u", "allowed_in": "infrared", "gruneisen_parameter": 1.33, "slope_cm-1_per_GPa": 3.8, "kinetic_energy_and_motion": "O 76%, Al 22%; stretches Al–O"}, {"frequency_cm-1": 638, "symmetry": "B3g", "allowed_in": "Raman", "gruneisen_parameter": 1.55, "slope_cm-1_per_GPa": 4.7, "kinetic_energy_and_motion": "O 100%"}, {"frequency_cm-1": 639, "symmetry": "Ag", "allowed_in": "Raman", "gruneisen_parameter": 1.31, "slope_cm-1_per_GPa": 4.0, "kinetic_energy_and_motion": "O 93%; stretches Mn–O"}, {"frequency_cm-1": 643, "symmetry": "B1u", "allowed_in": "infrared", "gruneisen_parameter": 0.76, "slope_cm-1_per_GPa": 2.3, "kinetic_energy_and_motion": "O 87%; stretches Al–O"}, {"frequency_cm-1": 658, "symmetry": "B3u", "allowed_in": "infrared", "gruneisen_parameter": 1.83, "slope_cm-1_per_GPa": 5.7, "kinetic_energy_and_motion": "O 90%; stretches Al–O"}, {"frequency_cm-1": 687, "symmetry": "B2u", "allowed_in": "infrared", "gruneisen_parameter": 1.47, "slope_cm-1_per_GPa": 4.8, "kinetic_energy_and_motion": "O 84%"}, {"frequency_cm-1": 721, "symmetry": "Ag", "allowed_in": "Raman", "gruneisen_parameter": 1.17, "slope_cm-1_per_GPa": 4.0, "kinetic_energy_and_motion": "O 89%"}, {"frequency_cm-1": 749, "symmetry": "B1u", "allowed_in": "infrared", "gruneisen_parameter": 1.43, "slope_cm-1_per_GPa": 5.0, "kinetic_energy_and_motion": "O 92%; stretches Al–O"}, {"frequency_cm-1": 774, "symmetry": "Ag", "allowed_in": "Raman", "gruneisen_parameter": 1.4, "slope_cm-1_per_GPa": 5.1, "kinetic_energy_and_motion": "O 96%; stretches Al–O and Mn–O"}, {"frequency_cm-1": 818, "symmetry": "Ag", "allowed_in": "Raman", "gruneisen_parameter": 1.34, "slope_cm-1_per_GPa": 5.2, "kinetic_energy_and_motion": "O 100%"}], "bulk_modulus_GPa": 212, "percent_change_of_axes_for_1_percent_of_volume": {"a": 0.29, "b": 0.52, "c": 0.19}}, "ground_state": {"method": "r²SCAN+U", "program": "dft", "energy_above_hull_meV_per_atom": 40, "magnetic_order": "antiferromagnetic"}, "notes_on_the_results": {"notes": ["A separate calculation of its harmonic spectrum, by frozen waves, found no imaginary mode at its own wavevectors."]}, "run_times": {"this_property": ["r²SCAN+U relaxation in a fixed cell, 7 runs (24 atoms, 175 k-points, spin-polarised): from 16 s (2 steps) to 35 s (4 steps) on 16 vCPUs (AMD EPYC), summing to 3.0 min.", "r²SCAN+U finite-difference Γ-point phonons with their ground state, 3 runs (24 atoms, 72 k-points, spin-polarised): 4.8 to 7.4 min each on 16 vCPUs (Intel Xeon), summing to 18 min.", "Together these used 5.5 vCPU-hours."]}}